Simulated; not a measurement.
{"formula": "K3Ce3PuS8", "space_group": "R-3m", "property": "plasma frequency and Fermi velocity", "method": {"name": "r²SCAN+rVV10", "program": "The DFT code and BoltzTraP2 26.3.1", "known_error": "In our tests on 28 metals, its plasma frequencies missed the measured ones by 13% in the median and were mostly too high, most of all in the magnets Fe and FeSn, at 1.7 and 2.6 times the measured."}, "notes": ["BoltzTraP2 interpolated the bands from 366 irreducible k-points. The sums over the Fermi surface are at 300 K, without spin–orbit coupling, averaged over magnetic domains. The plasma frequency is Drude's, unscreened. All electrons are taken to have one mean free path λ, which isn't calculated. Correlations that make electrons heavier are left out.", "In reality an actinide's 5f bands are much changed by spin–orbit coupling and by correlation, which are left out, so these figures are only a rough guide wherever those bands reach the Fermi level.", "These are the figures of the magnetic order that is given, and can change much with that order.", "Where Ce's 4f states lie at the Fermi level, their correlation can make the real velocity and plasma frequency far lower.", "The remaining notes are on the crystal's structure and ground state.", "r²SCAN leaves the 4f electron of trivalent Ce at the Fermi level, which can make an insulator a metal. A partly filled 4f shell has several states in r²SCAN, and a calculation can end in one that is up to 0.1 eV per atom above the lowest.", "A partly filled 5f shell has several states in r²SCAN, and a calculation can end in one that is up to 0.1 eV per atom above the lowest, with another gap and another ranking of the magnetic orders.", "r²SCAN+rVV10 can give a metal moments that are too large, or that the real one lacks, and can choose the wrong order."], "caution": "Some of these results are doubtful; see the notes after them.", "structure": {"cell": {"a": 8.307, "c": 21.878}, "sites": [["K", "9d", 0.5, 0, 0.5], ["Ce", "9e", 0.5, 0, 0], ["Pu", "3a", 0, 0, 0], ["S", "6c", 0, 0, 0.2638], ["S", "18h", 0.1635, 0.8365, 0.0666]], "relaxed_in": "r²SCAN+rVV10", "starting_structure": "a calculated one from the Alexandria database"}, "values": {"plasma_frequency_eV": 0.21, "rms_fermi_velocity_1e5_m_per_s": 0.19, "resistivity_times_mean_free_path_1e-16_ohm_m2": 237, "lowest_plasma_frequency_eV": 0.03, "highest_plasma_frequency_eV": 0.26, "resistivity_times_mean_free_path_along_best_axis_1e-16_ohm_m2": 159, "resistivity_times_mean_free_path_along_worst_axis_1e-16_ohm_m2": null, "spin_polarisation_of_current_percent": 100}, "ground_state": {"method": "r²SCAN+rVV10", "program": "dft", "energy_above_hull_meV_per_atom": 17, "magnetic_order": "ferromagnetic", "kind_of_order_is_decided_in_this_method": false}, "notes_on_the_results": {"notes": ["The plasma frequency is 0.26 eV in the ab plane and 0.03 along c, with a root mean square of 0.21.", "The resistivity times λ is 159 × 10⁻¹⁶ Ω m² in the ab plane and 9200 along c, with a harmonic mean of 237. A product of over 999 isn't given as a value, since it is only rough, and the k-mesh's noise can make it far too low.", "The mean plasma frequency is 0.21 eV for the majority spin and 0.00 eV for the minority spin, which add in squares. In these sums the two spins have 1.40 and 0.00 states per eV and atom. With one relaxation time, the current's spin polarisation is 100%, in favour of the majority spin.", "A plasma frequency under 0.2 eV may be mostly the k-mesh's noise.", "The remaining notes are on the crystal's structure and ground state.", "The ground state's moments on plutonium are the spins alone, without the orbital moments that spin–orbit coupling brings. The real moments on plutonium, and their order, may be quite different, or they may vanish.", "The magnetic order is undecided, since the lowest states are too close to rank with confidence.", "The ground state's Fermi level lies less than 0.1 eV below a gap of about 0.5 eV, with 1 hole between them for every 15 atoms. r²SCAN puts the filled 5f levels of plutonium too high and the empty ones too low, which can close a gap, and then makes its magnetic order unreliable."]}, "run_times": {"this_property": ["r²SCAN+rVV10 single point with band energies, 14 runs (15 atoms, 192 k-points, spin-polarised): from 3.5 min (bands at 56 k-points) to 7.6 min (bands at 366 k-points) on 16 vCPUs (Intel Xeon), summing to 73 min.", "r²SCAN+rVV10 single point with band energies, 3 runs (15 atoms, 192 k-points, spin-polarised): from 13 min (bands at 150 k-points) to 17 min (bands at 56 k-points) on 32 vCPUs (Intel Xeon), summing to 46 min.", "BoltzTraP2, band interpolation and Boltzmann transport, 3 runs (15 atoms, 5 bands): from 2 s (56 irreducible k-points) to 3 s (366 irreducible k-points) on 4 vCPUs, summing to 7 s.", "Together these used 44 vCPU-hours."]}}